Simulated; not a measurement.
{"formula": "Na3Tl3CrO8", "space_group": "R-3m", "property": "refractive index and optical absorption", "method": {"name": "r²SCAN by independent particles, moved to HSE06's gap, without excitons, local fields, phonons or spin–orbit coupling", "program": "dft", "known_error": "We have no test on magnets, and in our tests on 54 other crystals with direct gaps over 1.2 eV, it missed the refractive index measured below the gap by 3% on average."}, "notes": ["HSE06 can hold up moments and open a false gap in a compound that is really a metal, as many with one d electron or a mixed valence are.", "The onsets share the error of HSE06's gap. In our tests on 44 magnetic insulators of 3d metals, HSE06 missed the measured gap, mostly an edge of absorption, by 0.7 eV on average, and was usually too wide.", "The remaining notes are on the crystal's structure and ground state.", "r²SCAN can choose the wrong magnetic order, or give one to a crystal that really has none."], "caution": "Some of these results are doubtful; see the notes after them.", "structure": {"cell": {"a": 6.558, "c": 16.366}, "sites": [["Na", "9d", 0.5, 0, 0.5], ["Tl", "9e", 0.5, 0, 0], ["Cr", "3a", 0, 0, 0], ["O", "6c", 0, 0, 0.258], ["O", "18h", 0.1424, 0.8576, 0.0662]], "relaxed_in": "r²SCAN", "starting_structure": "a calculated one from the Alexandria database"}, "values": {"refractive_index_at_long_wavelengths": 2.2, "electronic_permittivity": 4.83, "refractive_index_at_589_nm": 2.45, "refractive_index_at_589_nm_by_polarisation": {"across c": 2.61, "along c": 2.07}, "birefringence_at_long_wavelengths": 0.348, "birefringence_at_589_nm": 0.656, "abbe_number": null, "onset_of_direct_absorption_at_1_per_μm_eV": 2.01, "onset_above_band_gap_eV": 0.32, "onset_of_direct_absorption_at_10_per_μm_eV": 2.95, "direct_absorption_at_589_nm_per_μm": 3.2, "efficiency_of_an_ideal_solar_cell_0.5_μm_thick_by_direct_absorption_percent": 16.7}, "ground_state": {"method": "r²SCAN", "program": "dft", "energy_above_hull_meV_per_atom": 137, "magnetic_order": "antiferromagnetic"}, "notes_on_the_results": {"notes": ["Every transition is moved up by 1.41 eV, which makes the least direct gap 1.69 eV, as in HSE06. That is also its band gap.", "The transition across r²SCAN's least direct gap is forbidden or nearly so: its Kane energy 2|p|²/m is under 0.01 eV. The first transition at that point whose mean Kane energy is 1 eV or more lies 1.37 eV higher.", "Direct absorption that is under 1 per μm, but can still matter in a thick piece, begins at the least direct gap of 1.69 eV.", "Some polarisation reaches 1 per μm at 1.97 eV, and at 2.74 eV all of them do, a spread of 0.78 eV. By axis, it is first reached at 2.00 eV across c and 2.06 eV along c. In between, the strongest absorption falls back to 0.86 per μm, at 2.46 eV.", "Up to 9 eV, the mean ε₂, smoothed by 0.1 eV, has 6 peaks, of which the lowest in energy and the most prominent are 0.59 at 2.2 eV, 4.3 at 3.2 eV, 3.9 at 4.2 eV and 5.0 at 5.5 eV.", "Light of 589 nm lies above the direct gap, so the index there is the real part of a complex one, which we haven't tested and which can change fast with the wavelength. The mean index rises by 0.0934 from 656 to 486 nm, for an Abbe number of 15.4, which doesn't count, since the crystal absorbs at or near those wavelengths.", "Sunlight (AM1.5G) offers 22.8 mA/cm² above the band gap of 1.69 eV, of which a film 500 nm thick on a mirror, with no reflection at its front, absorbs 13.2. With only the radiative loss of a perfect absorber with that gap, a film's efficiency would be 16.7%. That is as uncertain as the absorption near the edge.", "The shift exceeds the gap that it corrects, so the strength of the absorption near the edge is uncertain. Where that absorption is strong, the index is uncertain too, even at long wavelengths. In a magnet one shift for all transitions is crude, and those within an ion's own shell, which colour many such crystals, are missing. If p, d or f levels of Tl form a band edge, spin–orbit coupling mixes them, which can brighten a weak or forbidden transition, though not one that parity forbids, and can shrink the spread between polarisations.", "The order of its spins splits polarisations that the given structure makes alike, so the spread of the onsets is unsure, and the birefringence may owe something to that order.", "The remaining notes are on the crystal's structure and ground state.", "Without a U, the gap in r²SCAN of a compound with moments on an open d shell can be several times too narrow."]}, "run_times": {"this_property": ["HSE06 single point with band energies (30 atoms, 24 k-points, bands at 4 k-points, spin-polarised): 87 s on 16 vCPUs (AMD EPYC).", "r²SCAN single point with independent-particle optics (30 atoms, 108 k-points, 226 bands, k·p interpolation between the k-points, spin-polarised): 2.1 min on 16 vCPUs (Intel Xeon).", "r²SCAN single point with independent-particle optics (30 atoms, 108 k-points, 1 k-point for the optics, 45 empty bands, spin-polarised): 1.9 min on 16 vCPUs (Intel Xeon).", "Together these used 88 vCPU-minutes."]}}